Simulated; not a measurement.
{"material": "In₀.₃₁₂₅Al₀.₆₈₇₅N/Al₀.₂₅Ga₀.₇₅N on ZnO(0001)", "family": "junctions of wurtzite nitrides and oxides", "design": {"substrate": "ZnO", "face": "0001", "first": "In0.3125Al0.6875N", "second": "Al0.25Ga0.75N"}, "junction": "In₀.₃₁₂₅Al₀.₆₈₇₅N/Al₀.₂₅Ga₀.₇₅N on ZnO(0001)", "substrate": "ZnO", "face": "0001", "method": "VASP 6.6.1, with our DFT code for larger cells. Each layer is strained to the substrate's lattice and relaxed in r²SCAN+rVV10. Its band edges are HSE06's, plus the shift that spin–orbit coupling gives the valence edge in r²SCAN. A superlattice of the two, relaxed in r²SCAN, lines them up. An alloy's conduction edge is the centre of its lowest unfolded valley. For the first layer, our DFT code then relaxed the small cell and several random ones of 256 atoms in r²SCAN+rVV10, under the same strain, and calculated their levels in HSE06. The random cells' mean edges take the place of the small cell's. They are lined up with that cell by the mean potential at their atoms. The two programs' energies are matched at the small cell's highest filled and lowest empty levels, and our DFT code's unfolded weights are scaled to match VASP's in the small cell. The superlattice, the spin–orbit shift and the structures that are shown are the small cell's.", "check_against_measurements": {"summary": "Against ten measured wurtzite junctions, all with GaN or ZnO as one side, changes in the barrier for holes were worse than predicting none. That comes from ScAlN on GaN, which missed a second-hand value (Jin et al., 2020, as quoted by Lonergan et al., 2026) by 0.79 eV. Our DFT code gives the same barrier within 0.01, and the cause is unchecked. Scandium was left out of these rules after that was seen. The other nine missed by 0.07 on average, where their measured barriers average only 0.11 and none is over 0.25, so they miss the bar too. Of four barriers for electrons, two came out at about half the measured value, and one at over twice it. Larger barriers are unchecked, and the gaps weren't scored.", "properties": {"barrier for electrons": {"bar": "missed, with only four measured junctions against the six needed, which were 0.18 eV off on barriers that average 0.33", "least_change_taken_as_resolved": "0.35 eV"}, "barrier for holes": {"bar": "missed, with an error in a change of 0.25 eV, or 0.09 without one junction with scandium, where predicting no change has 0.17 and the bar is half of that", "least_change_taken_as_resolved": "0.35 eV"}}, "failed": {"barrier for holes, counting one junction with scandium, which was then left out of the family": "an error in a change of 0.25 eV, against a bar of 0.09 and 0.17 for predicting no change"}}, "limits": "The atoms are at rest and the interfaces abrupt. Each layer is taken as coherent and uniform, whether or not it could be grown so. This method's gaps are mostly too small, by up to about 0.3 eV in cubic III–V compounds, 0.5 in cubic II–VI ones and 0.9 in ZnO, so it can close a narrow gap that is really open. On this polar face the layers' polarisation gives them fields. The barriers are the steps at the interfaces, without those. In the first layer, the small cell lines indium up in a chain, which tends to lift and split its top valence levels. That is why the edges are from larger cells. The splitting and the structures that are shown, the superlattice's too, have the chain, and aren't the random alloy's. The random cells' standard errors are only from the scatter between them, and their edges aren't known to have converged with their size. In the first layer, the highest level of some random cells is a tail state with little of Γ's weight, and their band itself lies lower. The alloy of the second layer has only its small cell. An alloy's small cell can split its top valence bands without any strain, which lifts its valence edge. The small cell also mixes the valleys, so the conduction edge can lie 0.3 eV or more above the cell's lowest level, and is then uncertain by about 0.1. The line-up is the mean over two cuts of the alloy's cell, of which the first is shown. The check against measurements was made without the larger cells, so it doesn't test that step.", "definition": "A barrier is the step in energy that a carrier meets in passing from the first layer into the second, as the mean of the superlattice's two interfaces. For electrons it is the second layer's conduction edge less the first's, and for holes the first layer's valence edge less the second's.", "barriers_eV": {"HSE06": {"electrons": 0.377, "holes": -0.123}, "HSE06 with spin–orbit coupling": {"electrons": 0.377, "holes": -0.125}}, "alignment_as_calculated": "of type II, with electrons in the first layer and holes in the second, whose edges lie 3.07 eV apart, though its smaller barrier is near enough to zero for the method's error to change the type", "fields_along_0001_in_the_superlattices_layers_MV_per_cm": [-0.9, 1.3], "first_layer": {"material": "In0.3125Al0.6875N", "cell": "one special quasirandom structure of 32 atoms, and 12 random cells of 256 for its edges", "unstrained_a_by_Vegards_law_A": 3.24, "mean_strain_in_plane_percent": -0.37, "strain_along_growth_axis_percent": 0.7, "mean_tensile_stress_in_plane_GPa": -0.7, "mean_bond_lengths_A": {"Al–N": 1.917, "In–N": 2.11}, "band_gap_eV": {"HSE06": 3.191, "HSE06 with spin–orbit coupling": 3.193}, "standard_errors_of_the_random_cells_mean_eV": {"valence_edge": 0.027, "conduction_edge": 0.011, "gap": 0.035}, "small_cells_HSE06_valleys_above_its_own_conduction_edge_eV": {"Γ": [0.0], "U": [2.06, 2.05, 2.06], "K": [2.68], "M": [2.93, 2.88, 2.93]}, "small_cells_r2SCAN_splitting_of_top_two_valence_bands_by_strain_and_its_low_symmetry_eV": 0.051, "small_cells_own_highest_level_above_the_valence_edge_eV": 0.248, "structure_before_relaxing": {"cell_A": [[6.456, 0.0, 0.0], [-3.228, 5.591, 0.0], [0.0, 0.0, 10.427]], "symbols": ["In", "N", "Al", "N", "In", "N", "Al", "N", "In", "N", "Al", "N", "Al", "N", "Al", "N", "Al", "N", "In", "N", "Al", "N", "Al", "N", "In", "N", "Al", "N", "Al", "N", "Al", "N"], "positions_A": [[0.0, 1.864, 1.303], [0.0, 1.864, 3.258], [1.614, 0.932, 3.91], [1.614, 0.932, 0.652], [0.0, 1.864, 6.517], [0.0, 1.864, 8.472], [1.614, 0.932, 9.124], [1.614, 0.932, 5.865], [-1.614, 4.659, 1.303], [-1.614, 4.659, 3.258], [0.0, 3.727, 3.91], [0.0, 3.727, 0.652], [-1.614, 4.659, 6.517], [-1.614, 4.659, 8.472], [0.0, 3.727, 9.124], [0.0, 3.727, 5.865], [3.228, 1.864, 1.303], [3.228, 1.864, 3.258], [4.842, 0.932, 3.91], [4.842, 0.932, 0.652], [3.228, 1.864, 6.517], [3.228, 1.864, 8.472], [4.842, 0.932, 9.124], [4.842, 0.932, 5.865], [1.614, 4.659, 1.303], [1.614, 4.659, 3.258], [3.228, 3.727, 3.91], [3.228, 3.727, 0.652], [1.614, 4.659, 6.517], [1.614, 4.659, 8.472], [3.228, 3.727, 9.124], [3.228, 3.727, 5.865]]}, "structure_after_relaxing": {"cell_A": [[6.456, 0.0, 0.0], [-3.228, 5.591, 0.0], [0.0, 0.0, 10.477]], "symbols": ["In", "N", "Al", "N", "In", "N", "Al", "N", "In", "N", "Al", "N", "Al", "N", "Al", "N", "Al", "N", "In", "N", "Al", "N", "Al", "N", "In", "N", "Al", "N", "Al", "N", "Al", "N"], "positions_A": [[0.012, 1.876, 1.272], [0.129, 1.949, 3.453], [1.653, 0.951, 3.967], [1.749, 0.984, 0.517], [0.044, 1.858, 6.575], [-0.0, 1.847, 8.701], [1.639, 0.924, 9.121], [1.778, 0.867, 5.858], [-1.638, 4.654, 1.337], [-1.622, 4.653, 3.501], [0.014, 3.747, 4.036], [-0.024, 3.758, 0.428], [-1.597, 4.671, 6.523], [-1.625, 4.669, 8.452], [-0.013, 3.743, 9.073], [0.014, 3.874, 5.919], [3.206, 1.881, 1.217], [3.091, 1.96, 3.17], [4.79, 0.948, 3.969], [4.699, 1.003, 0.54], [3.224, 1.855, 6.59], [3.209, 1.862, 8.478], [4.803, 0.931, 9.113], [4.718, 0.857, 6.086], [1.629, 4.636, 1.276], [1.62, 4.506, 3.417], [3.213, 3.701, 4.008], [3.241, 3.577, 0.461], [1.614, 4.649, 6.59], [1.618, 4.65, 8.503], [3.231, 3.708, 9.056], [3.232, 3.708, 5.948]]}}, "second_layer": {"material": "Al0.25Ga0.75N", "cell": "one special quasirandom structure of 32 atoms", "unstrained_a_by_Vegards_law_A": 3.162, "mean_strain_in_plane_percent": 2.09, "strain_along_growth_axis_percent": -0.91, "mean_tensile_stress_in_plane_GPa": 9.1, "mean_bond_lengths_A": {"Al–N": 1.916, "Ga–N": 1.967}, "band_gap_eV": {"HSE06": 3.445, "HSE06 with spin–orbit coupling": 3.445}, "HSE06_valleys_above_conduction_edge_eV": {"Γ": [0.0], "U": [2.03, 2.02, 2.02], "M": [2.61, 2.59, 2.59], "K": [2.95]}, "r2SCAN_splitting_of_top_two_valence_bands_by_strain_and_the_cells_low_symmetry_eV": 0.164, "structure_before_relaxing": {"cell_A": [[6.456, 0.0, 0.0], [-3.228, 5.591, 0.0], [0.0, 0.0, 10.13]], "symbols": ["Al", "N", "Ga", "N", "Ga", "N", "Ga", "N", "Ga", "N", "Al", "N", "Ga", "N", "Ga", "N", "Ga", "N", "Ga", "N", "Al", "N", "Ga", "N", "Ga", "N", "Ga", "N", "Al", "N", "Ga", "N"], "positions_A": [[0.0, 1.864, 1.266], [0.0, 1.864, 3.166], [1.614, 0.932, 3.799], [1.614, 0.932, 0.633], [0.0, 1.864, 6.331], [0.0, 1.864, 8.23], [1.614, 0.932, 8.863], [1.614, 0.932, 5.698], [-1.614, 4.659, 1.266], [-1.614, 4.659, 3.166], [0.0, 3.727, 3.799], [0.0, 3.727, 0.633], [-1.614, 4.659, 6.331], [-1.614, 4.659, 8.23], [0.0, 3.727, 8.863], [0.0, 3.727, 5.698], [3.228, 1.864, 1.266], [3.228, 1.864, 3.166], [4.842, 0.932, 3.799], [4.842, 0.932, 0.633], [3.228, 1.864, 6.331], [3.228, 1.864, 8.23], [4.842, 0.932, 8.863], [4.842, 0.932, 5.698], [1.614, 4.659, 1.266], [1.614, 4.659, 3.166], [3.228, 3.727, 3.799], [3.228, 3.727, 0.633], [1.614, 4.659, 6.331], [1.614, 4.659, 8.23], [3.228, 3.727, 8.863], [3.228, 3.727, 5.698]]}, "structure_after_relaxing": {"cell_A": [[6.456, 0.0, 0.0], [-3.228, 5.591, 0.0], [0.0, 0.0, 10.162]], "symbols": ["Al", "N", "Ga", "N", "Ga", "N", "Ga", "N", "Ga", "N", "Al", "N", "Ga", "N", "Ga", "N", "Ga", "N", "Ga", "N", "Al", "N", "Ga", "N", "Ga", "N", "Ga", "N", "Al", "N", "Ga", "N"], "positions_A": [[-0.002, 1.865, 1.261], [-0.004, 1.905, 3.17], [1.61, 0.936, 3.792], [1.577, 0.952, 0.677], [0.0, 1.87, 6.322], [-0.0, 1.866, 8.27], [1.616, 0.936, 8.874], [1.649, 0.954, 5.747], [-1.613, 4.657, 1.259], [-1.582, 4.637, 3.223], [0.002, 3.723, 3.793], [0.002, 3.686, 0.672], [-1.606, 4.658, 6.321], [-1.609, 4.66, 8.276], [0.006, 3.727, 8.876], [0.037, 3.746, 5.693], [3.23, 1.864, 1.25], [3.23, 1.866, 3.198], [4.845, 0.933, 3.802], [4.879, 0.949, 0.668], [3.23, 1.863, 6.33], [3.228, 1.86, 8.23], [4.84, 0.928, 8.864], [4.808, 0.913, 5.766], [1.612, 4.659, 1.261], [1.58, 4.64, 3.219], [3.225, 3.727, 3.812], [3.225, 3.729, 0.646], [1.609, 4.658, 6.317], [1.608, 4.659, 8.22], [3.221, 3.726, 8.851], [3.193, 3.706, 5.775]]}}, "superlattice_before_relaxing": {"cell_A": [[6.456, 0.0, 0.0], [-3.228, 5.591, 0.0], [0.0, 0.0, 30.959]], "symbols": ["In", "N", "Al", "N", "In", "N", "Al", "N", "In", "N", "Al", "N", "Al", "N", "Al", "N", "Al", "N", "In", "N", "Al", "N", "Al", "N", "In", "N", "Al", "N", "Al", "N", "Al", "N", "In", "N", "Al", "N", "In", "N", "Al", "N", "Al", "N", "In", "N", "In", "N", "Al", "N", "Al", "N", "Ga", "N", "Ga", "N", "Ga", "N", "Ga", "N", "Al", "N", "Ga", "N", "Ga", "N", "Ga", "N", "Ga", "N", "Al", "N", "Ga", "N", "Ga", "N", "Ga", "N", "Al", "N", "Ga", "N", "Al", "N", "Ga", "N", "Ga", "N", "Al", "N", "Ga", "N", "Ga", "N", "Ga", "N", "Ga", "N"], "positions_A": [[0.012, 1.876, 1.272], [0.129, 1.949, 3.453], [1.653, 0.951, 3.967], [1.749, 0.984, 0.517], [0.044, 1.858, 6.575], [-0.0, 1.847, 8.701], [1.639, 0.924, 9.121], [1.778, 0.867, 5.858], [-1.638, 4.654, 1.337], [-1.622, 4.653, 3.501], [0.014, 3.747, 4.036], [-0.024, 3.758, 0.428], [-1.597, 4.671, 6.523], [-1.625, 4.669, 8.452], [-0.013, 3.743, 9.073], [0.014, 3.874, 5.919], [3.206, 1.881, 1.217], [3.091, 1.96, 3.17], [4.79, 0.948, 3.969], [4.699, 1.003, 0.54], [3.224, 1.855, 6.59], [3.209, 1.862, 8.478], [4.803, 0.931, 9.113], [4.718, 0.857, 6.086], [1.629, 4.636, 1.276], [1.62, 4.506, 3.417], [3.213, 3.701, 4.008], [3.241, 3.577, 0.461], [1.614, 4.649, 6.59], [1.618, 4.65, 8.503], [3.231, 3.708, 9.056], [3.232, 3.708, 5.948], [0.012, 1.876, 11.749], [0.129, 1.949, 13.93], [1.653, 0.951, 14.444], [1.749, 0.984, 10.994], [-1.638, 4.654, 11.814], [-1.622, 4.653, 13.978], [0.014, 3.747, 14.513], [-0.024, 3.758, 10.905], [3.206, 1.881, 11.694], [3.091, 1.96, 13.647], [4.79, 0.948, 14.446], [4.699, 1.003, 11.017], [1.629, 4.636, 11.753], [1.62, 4.506, 13.894], [3.213, 3.701, 14.485], [3.241, 3.577, 10.938], [-0.002, 1.865, 16.977], [-0.004, 1.905, 18.885], [1.61, 0.936, 19.508], [1.577, 0.952, 16.392], [0.0, 1.87, 22.038], [-0.0, 1.866, 23.986], [1.616, 0.936, 24.59], [1.649, 0.954, 21.462], [-1.613, 4.657, 16.975], [-1.582, 4.637, 18.939], [0.002, 3.723, 19.508], [0.002, 3.686, 16.387], [-1.606, 4.658, 22.036], [-1.609, 4.66, 23.991], [0.006, 3.727, 24.591], [0.037, 3.746, 21.408], [3.23, 1.864, 16.966], [3.23, 1.866, 18.913], [4.845, 0.933, 19.517], [4.879, 0.949, 16.384], [3.23, 1.863, 22.045], [3.228, 1.86, 23.945], [4.84, 0.928, 24.58], [4.808, 0.913, 21.481], [1.612, 4.659, 16.977], [1.58, 4.64, 18.934], [3.225, 3.727, 19.527], [3.225, 3.729, 16.361], [1.609, 4.658, 22.033], [1.608, 4.659, 23.935], [3.221, 3.726, 24.566], [3.193, 3.706, 21.49], [-0.002, 1.865, 27.139], [-0.004, 1.905, 29.048], [1.61, 0.936, 29.67], [1.577, 0.952, 26.554], [-1.613, 4.657, 27.137], [-1.582, 4.637, 29.101], [0.002, 3.723, 29.671], [0.002, 3.686, 26.549], [3.23, 1.864, 27.128], [3.23, 1.866, 29.075], [4.845, 0.933, 29.68], [4.879, 0.949, 26.546], [1.612, 4.659, 27.139], [1.58, 4.64, 29.096], [3.225, 3.727, 29.689], [3.225, 3.729, 26.524]]}, "superlattice_after_relaxing": {"cell_A": [[6.456, 0.0, 0.0], [-3.228, 5.591, 0.0], [0.0, 0.0, 30.959]], "symbols": ["In", "N", "Al", "N", "In", "N", "Al", "N", "In", "N", "Al", "N", "Al", "N", "Al", "N", "Al", "N", "In", "N", "Al", "N", "Al", "N", "In", "N", "Al", "N", "Al", "N", "Al", "N", "In", "N", "Al", "N", "In", "N", "Al", "N", "Al", "N", "In", "N", "In", "N", "Al", "N", "Al", "N", "Ga", "N", "Ga", "N", "Ga", "N", "Ga", "N", "Al", "N", "Ga", "N", "Ga", "N", "Ga", "N", "Ga", "N", "Al", "N", "Ga", "N", "Ga", "N", "Ga", "N", "Al", "N", "Ga", "N", "Al", "N", "Ga", "N", "Ga", "N", "Al", "N", "Ga", "N", "Ga", "N", "Ga", "N", "Ga", "N"], "positions_A": [[0.02, 1.88, 1.374], [0.128, 1.945, 3.537], [1.653, 0.94, 4.018], [1.741, 0.998, 0.599], [0.042, 1.855, 6.595], [-0.005, 1.847, 8.717], [1.637, 0.923, 9.122], [1.778, 0.861, 5.9], [-1.612, 4.652, 1.374], [-1.62, 4.647, 3.544], [0.009, 3.747, 4.091], [-0.017, 3.722, 0.45], [-1.602, 4.668, 6.553], [-1.633, 4.668, 8.47], [-0.017, 3.746, 9.072], [0.011, 3.874, 5.965], [3.205, 1.879, 1.296], [3.085, 1.95, 3.234], [4.785, 0.936, 4.012], [4.713, 1.015, 0.651], [3.222, 1.855, 6.614], [3.204, 1.866, 8.493], [4.794, 0.93, 9.114], [4.715, 0.854, 6.124], [1.61, 4.632, 1.326], [1.611, 4.496, 3.467], [3.21, 3.697, 4.044], [3.24, 3.578, 0.589], [1.614, 4.647, 6.617], [1.617, 4.648, 8.52], [3.227, 3.708, 9.071], [3.229, 3.706, 5.977], [0.005, 1.875, 11.695], [0.124, 1.951, 13.849], [1.619, 0.97, 14.423], [1.751, 0.983, 10.985], [-1.637, 4.662, 11.808], [-1.617, 4.666, 13.969], [0.007, 3.718, 14.477], [-0.031, 3.769, 10.897], [3.199, 1.879, 11.69], [3.084, 1.953, 13.642], [4.807, 0.964, 14.42], [4.684, 1.002, 11.009], [1.618, 4.641, 11.746], [1.603, 4.516, 13.886], [3.209, 3.707, 14.426], [3.236, 3.581, 10.951], [0.021, 1.873, 17.003], [0.018, 1.91, 18.897], [1.614, 0.931, 19.518], [1.59, 0.965, 16.337], [0.001, 1.872, 22.02], [0.001, 1.869, 23.958], [1.617, 0.939, 24.556], [1.651, 0.952, 21.458], [-1.613, 4.66, 16.947], [-1.578, 4.64, 18.915], [0.005, 3.726, 19.506], [0.002, 3.68, 16.366], [-1.602, 4.657, 22.031], [-1.606, 4.659, 23.973], [0.01, 3.728, 24.567], [0.037, 3.75, 21.395], [3.217, 1.87, 17.01], [3.225, 1.871, 18.937], [4.854, 0.932, 19.502], [4.881, 0.952, 16.542], [3.235, 1.863, 22.027], [3.232, 1.861, 23.917], [4.843, 0.929, 24.547], [4.812, 0.913, 21.462], [1.618, 4.634, 16.995], [1.588, 4.629, 18.94], [3.233, 3.732, 19.533], [3.229, 3.708, 16.321], [1.61, 4.66, 22.014], [1.609, 4.661, 23.907], [3.221, 3.727, 24.535], [3.199, 3.71, 21.483], [-0.0, 1.861, 27.096], [-0.003, 1.891, 28.996], [1.623, 0.941, 29.617], [1.578, 0.956, 26.507], [-1.616, 4.664, 27.086], [-1.588, 4.648, 29.036], [-0.005, 3.722, 29.573], [0.007, 3.688, 26.52], [3.232, 1.862, 27.072], [3.232, 1.862, 29.001], [4.832, 0.95, 29.647], [4.882, 0.951, 26.5], [1.619, 4.667, 27.103], [1.59, 4.652, 29.058], [3.236, 3.712, 29.619], [3.224, 3.731, 26.481]]}, "run_times": ["r²SCAN+rVV10 relaxation of the 32-atom cell in our DFT code (32 atoms): 16 s on 16 vCPUs (AMD EPYC).", "HSE06 levels of the 32-atom cell in our DFT code (32 atoms): 28 s on 16 vCPUs (AMD EPYC).", "r²SCAN+rVV10 relaxation of a random cell of 256 atoms in our DFT code, 12 runs (256 atoms): 103 to 207 s each on 32 vCPUs (AMD EPYC, Intel Xeon).", "HSE06 levels of a random cell of 256 atoms in our DFT code, 12 runs (256 atoms): 11 to 21 s each on one H200."]}